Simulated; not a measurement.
{"property": "capture of carriers at a defect's level", "host": "α-Al₂O₃", "formula": "Al2O3", "space_group": "R-3c", "defect": "a vacancy of Al next to a vacancy of O", "symbol": "v_Al–v_O", "level": "(+1/0)", "series": ["Capture at the levels of v_Al–v_O in α-Al₂O₃", "Capture at the (+1/0) level of v_Al in α-Al₂O₃, alone and with a neighbouring defect", "Capture at the (+1/0) level of v_O in α-Al₂O₃, alone and with a neighbouring defect"], "method": "Every value is calculated by DFT, and not measured, in our plane-wave PAW DFT code. Each is under its method's name: the screened hybrid HSE06; DD-r²SCAN, which is r²SCAN with a share of 1/ε∞ = 0.322 of unscreened exact exchange; the middle-range hybrid HISS; or plain r²SCAN, whose gap is too narrow. The cell has 190 sites, on r²SCAN's lattice, with one mean-value k-point and smooth cutoffs centred on 510 eV (HSE06 and HISS) and 540 eV (DD-r²SCAN and r²SCAN). Each charge's start came from a search of many sites, shapes and spins in r²SCAN and HSE06, on an earlier build, or from further HSE06 relaxations that bettered it. HSE06 relaxed those starts. To find two states that a downhill path joins, one charge's structure is then given the other charge and relaxed. Each method relaxed both states at those spins, and followed each along the line through the minima, with closed shells kept unpolarised. Lower electronic states were searched for at both minima's structures, and not at the other points. The points take a looser SCF tolerance than the default, which moved a test's energy by under 0.2 meV. Where the carrier leaves its orbital on the defect, the difference of the two curves is extended as a straight line. Levels have Kumagai and Oba's correction (Phys. Rev. B 89, 195205), and count from that method's own band edges. The ions beyond the cell are added, as a second vibration that a point charge displaces, to the relaxation energies, Huang–Rhys factors, light, barriers and cross-sections. Cross-sections follow Alkauskas, Yan and Van de Walle (Phys. Rev. B 90, 075202), on each method's anharmonic curves. All take HSE06's electron–phonon coupling with the bands within 26 meV of the edge, uncorrected for the cell's charge, and a point charge's Sommerfeld factor at HSE06's harmonic mean mass. That analysis is by our own code. There is no spin–orbit coupling, dispersion term, vibrational entropy or narrowing of the gap by vibrations.", "lab_check": {"result": "This kind missed most of the marks that were set before it was compared with measurements. Only its levels passed. The figures are HSE06's, mostly for Si, Ge and GaN, and no gate oxide or silicon nitride was checked.", "levels": "Passed in HSE06 and DD-r²SCAN, and missed in the other two. 55 of 57 were found, and missed by 0.13 eV on average (10% of the gap), and by up to 0.67. DD-r²SCAN's missed by 0.13, HISS's by 0.18 and r²SCAN's by 0.28. Differences within a host missed by 0.14 eV, which is 90% of their mean size, though those over 0.2 eV had the right sign in 93% of pairs. The only three in oxides (Ga₂O₃ and ZnO) were all about 0.4 eV too shallow (34 to 71% of their depth). HSE06's gaps of GaN and AlN are 8% too narrow, and the other hybrids' 5 to 16% too wide. Oxides' gaps may be further off.", "relaxation_energies": "Missed. 20 were too large by 0.17 eV on average (53% of the measured mean), as an offset and not a factor, and the other hybrids' were larger still. In GaN about 0.07 eV of that comes from how the measured ones are defined. Changes within a host were good to 28%, and those over 0.1 eV had the right sign in 96% of pairs. Ten phonon energies were 37% too low, largely as they leave out the ions beyond the cell.", "light": "Missed. All 16 energies were too low, by 0.45 eV on average (17%; DD-r²SCAN's missed by 12% and HISS's by 11%) and by up to 1.3 in ZnO, though changes over 0.2 eV within a host all had the right sign. Ten widths in GaN were within 11% on average, but their order was unreliable.", "cross_sections": "Missed badly. 30 of 44 got a value. The 16 that release under three times their relaxation energy were off by a median factor of 10, and by up to 10⁵. The other 14 were off by a median factor of about 6,000, and by up to 10¹⁰ or more, nearly all too low, as were all 7 at attractive centres.", "barriers": "Missed. The cross-sections' own had a value for only 11, which missed by 0.02 eV on average, or as much as their size. Of the 16 classical barriers on the curves, 8 were under 0.1 eV, and the rest were 0.12 to 2.3 eV. So a high barrier or a small cross-section here doesn't show that the real capture is slow."}, "known_error": "A random sample, of 69 levels of 25 defects, was repeated in HSE06 in a cell about twice as large, at one k-point. In gaps over 2 eV the levels moved by 0.3% of the gap on average, the relaxation energies by 1.5% of their mean and the barriers by 5% of theirs. In narrower gaps those were 1.3%, 7% and 27%, the last mostly in a few cases. Cross-sections typically moved under twofold, but at worst by over 10⁵ (in Ge). By the later, fuller set of those repeats, about one in nine distances between the minima, and one in seven Huang–Rhys factors, moved by 10% or more. Searching 26 crossings in all coordinates changed their barriers by about 20% of their mean, and lowered 5 by over 0.1 eV. In a small cell, VASP's HSE06 repeated 172 sums of the two relaxation energies to 0.3% of their mean in the wider gaps, and to 0.5% in the narrower. In one more it ended in another electronic state, and was 55% higher. A barrier that rests on an extended curve is rough. Searching 61 defects again, with three times the random moves, found a lower state at 7 of their 183 stable charges (4%).", "definitions": "Q is the mass-weighted distance along the straight line from the higher charge's minimum (x = 0) to the lower's (x = 1). A charge's relaxation energy is its energy at the other's structure above its own minimum. Its phonon energy is from the cell's curvature along Q about that minimum, and its Huang–Rhys factor counts the phonons in its relaxation. A barrier on the curves is the least classical energy at which the two states meet, with the carrier at its band's edge. Tunnelling or a crossing off the line can make a real activation energy far lower, and a repulsive centre's field adds to it. Marcus's is (released − λ)²/4λ, for the mean relaxation energy λ, where the two are within twofold. A capture is inverted if it releases more than the final charge's relaxation energy. Light's energies are vertical ones, between the level and that band's edge. They're given where they lie in the gap and both charges keep the carrier on the defect, and don't show that it glows. A width is at half height, for a Gaussian. It takes one vibration along the line for all those in the cell, and so is narrower than they would give wherever soft and stiff ones both take part. A cross-section is for direct capture by many phonons alone, into one final structure, and is the coefficient over √(3kT/m), with the density-of-states mass. It leaves out capture through excited or hydrogen-like states, other vibrations, Auger capture and light, so a real one can be far larger. The carrier is taken to be in its band, though many oxides trap holes by themselves. A host's atom between the sites, with an empty site beside it, has sometimes just swung aside by about 1 Å, with its bonds whole. A small v is a vacancy.", "notes_with_values_in_HSE06_unless_they_name_another_method": ["Some of these results are doubtful; see the notes after them."], "band_gap_eV": {"HSE06": 8.11, "DD-r²SCAN": 10.15, "HISS": 9.45, "r²SCAN": 7.15}, "level_above_valence_band_eV": {"HSE06": 1.24, "DD-r²SCAN": 2.32, "HISS": 1.78, "r²SCAN": 0.55}, "distance_between_the_minima_u½Å": {"HSE06": 1.54, "DD-r²SCAN": 1.61, "HISS": 1.61, "r²SCAN": 0.93}, "longest_move_of_an_atom_Å": {"HSE06": 0.15, "DD-r²SCAN": 0.17, "HISS": 0.17, "r²SCAN": 0.08}, "part_of_each_relaxation_energy_from_ions_beyond_the_cell_eV": 0.39, "states": [{"charge": 1, "net_spin_μB": 2, "structure_in_HSE06": "A 4-fold site of O is empty. A 6-fold site of Al is empty. The two empty sites are 1.86 Å apart.", "relaxation_energy_eV": {"HSE06": 1.15, "DD-r²SCAN": 1.6, "HISS": 1.59, "r²SCAN": 0.68}, "phonon_energy_meV": {"HSE06": 60, "DD-r²SCAN": 64, "HISS": 64, "r²SCAN": 56}, "Huang_Rhys_factor": {"HSE06": 16.0, "DD-r²SCAN": 22.0, "HISS": 22.0, "r²SCAN": 8.8}}, {"charge": 0, "net_spin_μB": 1, "structure_in_HSE06": "A 4-fold site of O is empty. A 6-fold site of Al is empty. The two empty sites are 1.86 Å apart.", "relaxation_energy_eV": {"HSE06": 1.25, "DD-r²SCAN": 1.66, "HISS": 1.66, "r²SCAN": 0.78}, "phonon_energy_meV": {"HSE06": 63, "DD-r²SCAN": 66, "HISS": 67, "r²SCAN": 60}, "Huang_Rhys_factor": {"HSE06": 17.0, "DD-r²SCAN": 23.0, "HISS": 23.0, "r²SCAN": 10.0}}], "electron_capture": {"reaction": "v_Al–v_O(+1) + e⁻ → v_Al–v_O(0)", "centre": "attractive", "energy_released_eV": {"HSE06": 6.87, "DD-r²SCAN": 7.83, "HISS": 7.67, "r²SCAN": 6.6}, "barrier_rests_on_an_extended_curve_in": "HSE06, DD-r²SCAN and HISS", "barrier_on_the_curves_eV": {"HSE06": "over 2.5", "DD-r²SCAN": "over 2.5", "HISS": "over 2.5", "r²SCAN": "over 2.5"}, "Marcus's_barrier_eV": {"HSE06": "over 2.5", "DD-r²SCAN": "over 2.5", "HISS": "over 2.5", "r²SCAN": "over 2.5"}, "emitted_light_eV": {"HSE06": 5.62, "DD-r²SCAN": 6.17, "HISS": 6.01, "r²SCAN": 5.83}, "its_width_at_0_K_eV": {"HSE06": 0.61, "DD-r²SCAN": 0.75, "r²SCAN": 0.62}, "absorbed_light_that_frees_the_carrier_eV": {"HSE06": 8.02, "DD-r²SCAN": 9.42, "HISS": 9.26}, "doubts_on_the_cross_section": "In HSE06 the capture releases over three times its relaxation energy, where one vibration gives far too little, and other routes usually take over. An attractive centre often captures much faster through its hydrogen-like states.", "direct_multiphonon_cross_section_at_300_K_cm²": {"HSE06": "under 1e-24", "DD-r²SCAN": "under 1e-24", "HISS": "under 1e-24", "r²SCAN": "under 1e-24"}, "in_HSE06": {"coupling_eV_per_u½Å": 0.02, "coupling_taken_at": "v_Al–v_O(+1)", "Sommerfeld_factor_at_300_K": 10.0}}, "hole_capture": {"reaction": "v_Al–v_O(0) + h⁺ → v_Al–v_O(+1)", "centre": "neutral", "energy_released_eV": {"HSE06": 1.24, "DD-r²SCAN": 2.32, "HISS": 1.78, "r²SCAN": 0.55}, "barrier_rests_on_an_extended_curve_in": "HSE06, DD-r²SCAN and HISS", "barrier_on_the_curves_eV": {"HSE06": 0.0, "HISS": 0.01, "r²SCAN": 0.01}, "Marcus's_barrier_eV": {"HSE06": 0.0, "DD-r²SCAN": 0.07, "HISS": 0.0, "r²SCAN": 0.01}, "emitted_light_eV": {"HSE06": 0.1, "DD-r²SCAN": 0.73, "HISS": 0.19}, "absorbed_light_that_frees_the_carrier_eV": {"HSE06": 2.49, "DD-r²SCAN": 3.98, "HISS": 3.44, "r²SCAN": 1.33}, "doubts_on_the_cross_section": "The coupling along the line is very weak, as it is where symmetry forbids it, so other vibrations, or a band just past the edge, may carry the capture.", "direct_multiphonon_cross_section_at_300_K_cm²": {"HSE06": 4.7e-18, "DD-r²SCAN": 6.2e-19, "HISS": 4.1e-18, "r²SCAN": 1.8e-18}, "its_range_among_the_hybrids_in_decades": 0.9, "in_HSE06": {"coupling_eV_per_u½Å": 0.0009, "coupling_taken_at": "v_Al–v_O(+1)", "Sommerfeld_factor_at_300_K": 1.0, "coefficient_at_300_K_cm³_per_s": 3.7e-11, "cross_section_cm²": {"150 K": 6.8e-18, "450 K": 3.5e-18}, "its_activation_energy_near_300_K_eV": -0.02}}, "agreement_between_methods": {"the_level_lies": {"in the gap's lower half": "HSE06, DD-r²SCAN, HISS and r²SCAN"}, "the_lower_barrier_on_the_curves_is": {"the hole's": "HSE06, DD-r²SCAN, HISS and r²SCAN"}, "the_electron's_capture_is": {"inverted": "HSE06, DD-r²SCAN, HISS and r²SCAN"}, "the_hole's_capture_is": {"inverted": "HSE06, DD-r²SCAN and HISS", "not inverted": "r²SCAN"}, "range_of_λ_among_the_hybrids_as_percent_of_its_mean": 29}, "atoms_in_HSE06": {"orbital_that_takes_the_carrier": "By Löwdin's projections at x = 0.5 and one k-point, which can make like atoms differ, it has 57% on O1 (mostly p), 12% on O8 (mostly p), 6% on O5 (mostly p) and 6% on O2 (mostly p), and 4% on the half of the atoms that is furthest from the defect.", "bonds_and_near_distances_that_change_most_Å_from_+1_to_0": ["O2–O1 3.253 → 3.111", "Al5–O10 1.905 → 2.034", "Al4–O9 1.866 → 1.989", "Al5–O1 1.858 → 1.759", "Al4–O1 1.934 → 1.834", "O8–Al7 1.901 → 1.810", "Al6–O1 1.929 → 1.842", "O3–O1 4.085 → 4.008", "O4–O1 2.913 → 2.946"], "shortest_distances_between_a_vacancy's_neighbours_Å": ["O–O 2.65 → 2.66 (2.53 in the perfect crystal)", "O–O 2.67 → 2.67 (2.53 in the perfect crystal)", "O–O 2.69 → 2.70 (2.53 in the perfect crystal)", "O–O 2.80 → 2.80 (2.62 in the perfect crystal)", "O–O 2.80 → 2.80 (2.62 in the perfect crystal)", "O–O 2.90 → 2.92 (2.73 in the perfect crystal)"], "columns": "atom | place at x = 0, in Å from the defect's middle | move to x = 1, in Å | moments at x = 0 and 1, in μB | Bader charges likewise", "nearest_atoms": ["O1 | 0.36 -2.38 -0.43 | -0.09 0.10 -0.04 | 0.72 0.02 | -1.06 -1.68", "O2 | -2.34 -0.56 -0.43 | 0.01 -0.01 -0.01 | 0.73 0.73 | -1.05 -1.05", "O3 | -1.20 0.66 1.81 | 0.00 0.00 0.01 | 0.01 0.01 | -1.70 -1.70", "O4 | 1.09 -0.68 1.81 | 0.01 0.01 0.03 | 0.01 0.00 | -1.69 -1.70", "O5 | -1.24 -2.01 1.83 | 0.00 0.00 0.03 | 0.03 0.01 | -1.68 -1.70", "Al1 | -0.60 2.24 -1.40 | 0.00 0.00 0.00 | 0.00 0.00 | 2.57 2.57", "Al2 | 2.05 0.69 -1.84 | 0.00 -0.02 -0.01 | 0.00 0.00 | 2.57 2.57", "Al3 | 2.00 0.62 1.07 | -0.01 0.00 0.00 | 0.00 0.00 | 2.57 2.57", "O6 | 2.54 1.87 -0.43 | 0.00 0.01 -0.01 | 0.00 0.00 | -1.73 -1.73", "Al4 | -0.51 -3.37 0.98 | 0.05 0.11 -0.09 | 0.01 0.00 | 2.59 2.59", "Al5 | 1.98 -2.06 -1.29 | -0.12 -0.01 0.08 | 0.01 0.00 | 2.59 2.59", "Al6 | -0.48 -3.47 -1.79 | 0.05 0.02 0.07 | 0.01 0.00 | 2.59 2.58", "O7 | -4.26 0.67 -0.42 | 0.00 0.00 0.00 | 0.13 0.12 | -1.62 -1.63", "O8 | 0.28 -4.66 -0.43 | -0.01 -0.09 -0.01 | 0.14 0.00 | -1.61 -1.72", "O9 | -1.39 -4.82 1.75 | 0.00 0.02 -0.01 | 0.00 0.00 | -1.73 -1.72", "O10 | 3.37 -2.04 -2.59 | -0.01 0.01 0.01 | 0.00 0.00 | -1.73 -1.72", "Al7 | -0.47 -6.19 -1.27 | 0.00 0.00 0.01 | 0.01 0.00 | 2.59 2.59"]}, "curves_in_HSE06": {"columns": "x | Q in u½Å | the cell's energy in eV above its own minimum, of v_Al–v_O(+1) | of v_Al–v_O(0). Brackets mark a point that the curve leaves out, as one charge's electrons are changing their state there or before it, and a dash one that wasn't obtained.", "points": ["-1.53 | -2.35 | 2.608 | –", "-1.13 | -1.74 | 1.406 | –", "-0.75 | -1.15 | 0.607 | (1.979)", "-0.38 | -0.58 | 0.151 | 1.368", "0.00 | 0.00 | 0.000 | 0.858", "0.25 | 0.38 | 0.063 | 0.541", "0.50 | 0.77 | 0.239 | 0.262", "0.75 | 1.15 | 0.489 | 0.069", "1.00 | 1.54 | (0.751) | 0.000", "1.36 | 2.09 | (1.110) | 0.149", "1.72 | 2.64 | (1.626) | 0.605", "2.09 | 3.21 | – | 1.404", "2.48 | 3.80 | – | 2.604"]}, "host_crystal": {"primitive_cell_Å": ["-4.7596 0.0000 0.0000", "2.3798 -4.1219 0.0000", "-2.3798 1.3740 4.3321"], "supercell_matrix": [[-2, -3, -1], [0, 2, -1], [3, 0, -1]], "nearest_image_Å": 12.7, "means_over_directions_in_r²SCAN": {"optical_permittivity": 3.1, "static_permittivity": 10.1, "mean_longitudinal_optical_phonon_meV": 108}, "masses_of_one_band_and_valley_in_HSE06": {"electron": {"density_of_states": 0.38, "harmonic_mean": 0.38}, "hole": {"density_of_states": 2.1, "harmonic_mean": 0.9}}}, "notes_on_the_results": {"notes_with_values_in_HSE06_unless_they_name_another_method": ["In HSE06 the carrier moves to other atoms on the way to the conduction band, and the curves follow it. Its first orbital might give a lower barrier.", "In HSE06 and HISS the carrier changes its orbital on the defect between the minima. The curves keep to one orbital, so barriers beyond that change are less sure."]}, "run_times": ["HSE06 relaxation and search for lower electronic states in our DFT code, 3 runs (188 atoms): 20 to 40 s each on one H100.", "HSE06 in our DFT code: both charges' relaxations, the points of both curves, and the searches for lower electronic states (188 atoms): 167 s on one H100.", "HSE06 relaxation of the perfect supercell, and band edges in the primitive cell, in our DFT code (190 atoms): 22 s on one H200.", "HSE06 electron–phonon couplings with the band edges in our DFT code (188 atoms): 133 s on one H100.", "DD-r²SCAN in our DFT code: both charges' relaxations, the points of both curves, and the searches for lower electronic states (188 atoms): 259 s on one H100.", "DD-r²SCAN relaxation of the perfect supercell, and band edges in the primitive cell, in our DFT code (190 atoms): 14 s on one H200.", "HISS in our DFT code: both charges' relaxations, the points of both curves, and the searches for lower electronic states (188 atoms): 306 s on one H100.", "HISS relaxation of the perfect supercell, and band edges in the primitive cell, in our DFT code (190 atoms): 28 s on one H200.", "r²SCAN in our DFT code: both charges' relaxations, the points of both curves, and the searches for lower electronic states (188 atoms): 1,041 s on 32 vCPUs (AMD EPYC 9755).", "r²SCAN relaxation of the perfect supercell, and band edges in the primitive cell, in our DFT code (190 atoms): 12 s on 32 vCPUs (AMD EPYC)."]}